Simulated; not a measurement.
{"formula": "MgZnS2", "space_group": "R3m", "property": "Seebeck coefficient against doping and temperature", "of": {"carriers": "holes"}, "method": {"name": "Boltzmann equation at a constant relaxation time, on HSE06's bands with spin–orbit coupling, as our own script fitted them to its levels and r²SCAN's", "program": "The DFT code and BoltzTraP2 26.3.1", "known_error": "In our only tests with gaps over 1 eV in r²SCAN, on three oxides and TiCoSb, whose gaps reach 2.2 eV, it fell short of all 14 measured coefficients, typically by a third."}, "notes": ["BoltzTraP2 interpolated the bands from 211 k-points that symmetry leaves distinct, and misses further points near the edges by about 1 meV.", "Each mass is that of one parabolic band with as many holes and the same conductivity or Seebeck coefficient.", "The values without an axis are for grains of all orientations side by side.", "While one sign of carrier conducts, the coefficient depends on how the relaxation time changes with energy, and not on its length. The second set of values has scattering in proportion to the density of states, which in doped crystals missed measurements by more, nearly always falling short, and sometimes had the wrong sign.", "Doping only moves the Fermi level in the static crystal's bands, which is crude at 10²¹ per cm³. Phonon drag and polarons are left out, and whether the crystal can be so doped or so heated isn't calculated.", "The remaining notes are on the crystal's structure and ground state.", "The gap in r²SCAN is typically 20 to 30% too narrow, by our tests."], "caution": "Some of these results are doubtful; see the notes after them.", "values": {"net_doping_per_cm3": [1e+18, 1e+19, 1e+20, 1e+21], "seebeck_coefficient_microvolt_per_K": {"300 K": [591, 396, 216, 87], "600 K": [711, 513, 319, 148], "900 K": [771, 573, 376, 191]}, "seebeck_coefficient_with_scattering_by_density_of_states_microvolt_per_K": {"300 K": [477, 285, 130, 50], "600 K": [619, 422, 235, 100], "900 K": [696, 498, 305, 141]}, "seebeck_coefficient_by_axis_microvolt_per_K": {"a": {"300 K": [587, 392, 212, 82], "600 K": [704, 506, 312, 142], "900 K": [763, 565, 368, 184]}, "c": {"300 K": [623, 427, 246, 107], "600 K": [750, 552, 356, 174], "900 K": [806, 608, 410, 218]}}, "conductivity_over_relaxation_time_1e18_per_ohm_m_s": {"300 K": [0.026, 0.26, 2.5, 22], "600 K": [0.023, 0.23, 2.3, 22], "900 K": [0.022, 0.22, 2.2, 21]}, "conductivity_over_relaxation_time_by_axis_1e18_per_ohm_m_s": {"a": {"300 K": [0.034, 0.34, 3.3, 28], "600 K": [0.03, 0.3, 2.9, 27], "900 K": [0.027, 0.27, 2.7, 26]}, "c": {"300 K": [0.0088, 0.088, 0.91, 12], "600 K": [0.011, 0.11, 1.1, 12], "900 K": [0.012, 0.12, 1.2, 13]}}, "fermi_level_below_the_valence_band_top_eV": {"300 K": [-0.1, -0.04, 0.03, 0.15], "600 K": [-0.28, -0.16, -0.03, 0.13], "900 K": [-0.48, -0.3, -0.12, 0.1]}, "conductivity_mass_in_electron_masses": {"300 K": [1.1, 1.1, 1.1, 1.3], "600 K": [1.2, 1.2, 1.2, 1.3], "900 K": [1.3, 1.3, 1.3, 1.3]}, "seebeck_mass_in_electron_masses": {"300 K": [2.1, 2.2, 2.4, 3.0], "600 K": [2.7, 2.7, 2.8, 3.0], "900 K": [2.9, 2.9, 2.9, 3.0]}, "highest_power_factor_over_relaxation_time_1e10_W_per_m_K2_s": {"300 K": 17, "600 K": 48, "900 K": 78}, "doping_at_that_power_factor_per_cm3": {"300 K": 9e+20, "600 K": 1e+21, "900 K": 1e+21}, "seebeck_coefficient_at_that_power_factor_microvolt_per_K": {"300 K": 93, "600 K": 148, "900 K": 191}, "with_a_coefficient_of_at_least_100_microvolt_per_K": {"highest_power_factor_over_relaxation_time_1e10_W_per_m_K2_s": {"300 K": 17}, "doping_at_that_power_factor_per_cm3": {"300 K": 7e+20}, "seebeck_coefficient_at_that_power_factor_microvolt_per_K": {"300 K": 102}}, "gap_of_these_bands_eV": 3.61}, "structure": {"cell": {"a": 3.904, "c": 19.182}, "sites": [["Mg", "3a", 0, 0, 0], ["Zn", "3a", 0, 0, 0.4997], ["S", "3a", 0, 0, 0.378], ["S", "3a", 0, 0, 0.8721]], "relaxed_in": "r²SCAN", "starting_structure": "a calculated one from the Alexandria database"}, "ground_state": {"method": "r²SCAN", "program": "dft", "energy_above_hull_meV_per_atom": 34, "magnetic_order": "none"}, "notes_on_the_results": {"notes": ["The bands are r²SCAN's, corrected by a fit to HSE06's own levels at 58 k-points. Near the edges the fit misses a point that is left out of it by about 2 meV, on average.", "The bands have a gap of 3.61 eV, against a gap of 3.01 eV in r²SCAN with spin–orbit coupling.", "Within 0.3 eV of their top, the valence bands have maxima at Γ (one valley), at Γ (one valley, 0.03 eV lower) and at Γ (one valley, 0.11 eV lower).", "The highest power factor is sought among the dopings of 10¹⁷ to 10²¹ per cm³ that give the coefficient the carriers' own sign, and leave the Fermi level within 0.5 eV of the gap. At 600 and 900 K it is still rising at one of those limits. At 300 K its coefficient is under 100 μV/K in size, so the carriers' own conduction of heat would leave a poor thermoelectric."]}, "run_times": {"this_property": ["r²SCAN+SOC single point with band energies, 4 runs (4 atoms, 108 k-points): from 4 s (bands at 14 k-points) to 10 s (bands at 58 k-points) on 4 vCPUs (AMD EPYC), summing to 29 s.", "r²SCAN+SOC single point with band energies (4 atoms, 108 k-points, bands at 113 k-points): 9 s on 16 vCPUs (Intel Xeon).", "Gaussian-process model of a hybrid's correction to the bands, 3 runs: 1 to 3 s each on 4 vCPUs (AMD EPYC), summing to 6 s.", "HSE06+SOC single point with band energies, 2 runs (4 atoms, 64 k-points, light settings): 27 s (bands at 20 k-points) and 32 s (bands at 28 k-points) on 16 vCPUs (AMD EPYC).", "BoltzTraP2, band interpolation and Boltzmann transport (4 atoms, 12 bands, 211 irreducible k-points): 10 s on 4 vCPUs (AMD EPYC).", "BoltzTraP2, band interpolation and search for valleys (4 atoms, 12 bands, 211 irreducible k-points): 5 s on 4 vCPUs (AMD EPYC).", "Together these used 21 vCPU-minutes."]}}